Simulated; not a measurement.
{"formula": "La3CoSiS7", "space_group": "P6_3", "property": "refractive index and optical absorption", "method": {"name": "r²SCAN by independent particles, moved to HSE06's gap, without excitons, local fields, phonons or spin–orbit coupling", "program": "dft", "known_error": "We have no test on magnets, and in our tests on 54 other crystals with direct gaps over 1.2 eV, it missed the refractive index measured below the gap by 3% on average."}, "notes": ["HSE06 can open a false gap in a magnetic chalcogenide, pnictide or intermetallic compound of V, Cr, Fe, Co or Ni that is really a metal, or make a real gap far too wide: in one of our tests three times the measured one.", "The onsets share the error of HSE06's gap. In our tests on 44 magnetic insulators of 3d metals, HSE06 missed the measured gap, mostly an edge of absorption, by 0.7 eV on average, and was usually too wide.", "The remaining notes are on the crystal's structure and ground state.", "r²SCAN can choose the wrong magnetic order, or give one to a crystal that really has none."], "caution": "Some of these results are doubtful; see the notes after them.", "values": {"refractive_index_at_long_wavelengths": 2.51, "electronic_permittivity": 6.31, "refractive_index_at_589_nm": 2.67, "refractive_index_at_589_nm_by_polarisation": {"across c": 2.68, "along c": 2.65}, "birefringence_at_long_wavelengths": 0.026, "birefringence_at_589_nm": 0.035, "abbe_number": null, "onset_of_direct_absorption_at_1_per_μm_eV": 2.58, "onset_above_band_gap_eV": 0.97, "onset_of_direct_absorption_at_10_per_μm_eV": 3.24, "direct_absorption_at_589_nm_per_μm": 0.2, "efficiency_of_an_ideal_solar_cell_0.5_μm_thick_by_direct_absorption_percent": 9.0}, "structure": {"cell": {"a": 10.337, "c": 5.759}, "sites": [["La", "6c", 0.1236, 0.3555, 0], ["Co", "2a", 0, 0, 0.2572], ["Si", "2b", "1/3", "2/3", 0.584], ["S", "2b", "1/3", "2/3", 0.2205], ["S", "6c", 0.0816, 0.2361, 0.4836], ["S", "6c", 0.1152, 0.5898, 0.7216]], "relaxed_in": "r²SCAN", "starting_structure": "a calculated one from the Materials Project"}, "ground_state": {"method": "r²SCAN", "program": "dft", "energy_above_hull_meV_per_atom": 9, "magnetic_order": "antiferromagnetic"}, "notes_on_the_results": {"notes": ["Every transition is moved up by 1.01 eV, which makes the least direct gap 1.61 eV, as in HSE06. That is also its band gap.", "The transition across r²SCAN's least direct gap, at K, is forbidden or nearly so: its Kane energy 2|p|²/m is under 0.01 eV. The first transition at that point whose mean Kane energy is 1 eV or more lies 3.04 eV higher.", "Direct absorption that is under 1 per μm, but can still matter in a thick piece, begins at the least direct gap of 1.61 eV.", "The polarisations' onsets lie close together: their spread, from where one reaches 1 per μm to where all do, is 0.05 eV.", "Up to 9 eV, the mean ε₂, smoothed, has peaks of 2.8 at 3.4 eV and 10 at 7.0 eV.", "Light of 589 nm lies above the direct gap, so the index there is the real part of a complex one, which we haven't tested and which can change fast with the wavelength. The mean index rises by 0.1960 from 656 to 486 nm, for an Abbe number of 8.5, which doesn't count, since the crystal absorbs at or near those wavelengths.", "Sunlight (AM1.5G) offers 25.4 mA/cm² above the band gap of 1.60 eV, of which a film 500 nm thick on a mirror, with no reflection at its front, absorbs 7.6. With only the radiative loss of a perfect absorber with that gap, a film's efficiency would be 9.0%. That is as uncertain as the absorption near the edge.", "The shift exceeds the gap that it corrects, so the strength of the absorption near the edge is uncertain. Where that absorption is strong, the index is uncertain too, even at long wavelengths. In a magnet one shift for all transitions is crude, and those within an ion's own shell, which colour many such crystals, are missing. r²SCAN misplaces the f levels of La, so the transitions from or to them are unreliable.", "The remaining notes are on the crystal's structure and ground state.", "Without a U, the gap in r²SCAN of a compound with moments on an open d shell can be several times too narrow."]}, "run_times": {"this_property": ["HSE06 single point with band energies (24 atoms, 16 k-points, bands at 1 k-point, spin-polarised): 2.7 min on 16 vCPUs (AMD EPYC).", "r²SCAN single point with independent-particle optics, 2 runs (24 atoms, 112 k-points, spin-polarised): 1.8 min (1 k-point for the optics, 117 empty bands) and 61 min (182 empty bands) on 16 vCPUs (AMD EPYC).", "Together these used 18 vCPU-hours."]}}